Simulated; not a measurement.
{"formula": "InVF3", "space_group": "C2/m", "property": "relaxed structure and formation energy", "method": {"name": "r²SCAN+U+rVV10 (U = 1 eV on V)", "program": "dft", "known_error": "On oxides and halides with a U in our tests, it missed measured formation enthalpies by 0.03 eV per atom and volumes by 2% on average; but in 131 F-rich crystals, r²SCAN+rVV10, mostly without a U, made every volume smaller than the measured one, by 6% on average. Its competing phases and elements may have used any of our builds. Put on one zero, their energies agreed within 0.13 meV per atom in nine of ten, but about one magnetic run in fifty ended in another state."}, "notes": ["A learned potential took the relaxation's first steps, and DFT finished it. No distortion of lower symmetry was looked for, except any that an order of spins or orbitals brings, so the crystal may be unstable against one.", "The hull is built from a list of measured and predicted phases of these elements, in the same method. Most of those were relaxed by a learned potential and then loosely by DFT, which in a few left the potential's cell as it was.", "The energies of the metals with a U, and of O₂, F₂ and Cl₂, each have a shift that is fitted to measured formation enthalpies.", "In our tests on fluorides of Cr and Co, the method favoured the metal's higher valence by about 0.2 eV per metal atom, which bears on the energy above the hull.", "A label such as F1 counts that element's sites, in the structure's order.", "The formation energy is relative to fcc In, V's fitted energy and F₂'s fitted energy.", "In our tests on five chlorides and bromides, the gap in r²SCAN with a U was up to 1.5 eV too narrow. We have tested no fluoride, whose gap may be several eV too narrow.", "r²SCAN+U+rVV10 can choose the wrong magnetic order, or give one to a crystal that really has none."], "caution": "Some of these results are doubtful; see the notes after them.", "structure": {"cell": {"a": 9.675, "b": 4.147, "c": 8.734, "beta": 108.85}, "sites": [["In", "4i", 0.1464, 0, 0.3537], ["V", "4i", 0.3696, 0, 0.0603], ["F", "4i", 0.1411, 0, 0.9527], ["F", "4i", 0.3408, 0, 0.2776], ["F", "4i", 0.4044, 0, 0.8349]], "relaxed_in": "r²SCAN+U+rVV10 (U = 1 eV on V)", "before_relaxation": {"source": "a calculated one from the Alexandria database", "space_group": "C2/m", "cell": {"a": 10.85, "b": 4.237, "c": 7.732, "beta": 101.22}, "sites": [["In", "4i", 0.115, 0, 0.3773], ["V", "4i", 0.3647, 0, 0.0741], ["F", "4i", 0.1656, 0, 0.9547], ["F", "4i", 0.3197, 0, 0.3246], ["F", "4i", 0.4353, 0, 0.8331]]}}, "values": {"formation_energy_eV_per_atom": -2.452, "energy_above_hull_meV_per_atom": 100, "band_gap_eV": 1.1, "gap_is_direct": false, "least_direct_gap_eV": 1.18, "density_g_per_cm3": 4.46, "volume_Å3_per_atom": 16.58, "magnetic_order": "antiferromagnetic", "kind_of_order_is_decided_in_this_method": true, "net_moment_μB_per_formula_unit": 0.0, "dimensions_of_bonding": 2, "is_polar": false, "nearest_neighbours_Å": {"V–F": 2.01, "In–F": 2.19}, "neighbours": {"In": "3 F (1 at 2.19 and 2 at 2.59 Å) [InF₃, with angles of 79 and 106°]", "V": "6 F (1 at 2.01, 3 at 2.08 and 2 at 2.10 Å) [VF₆ octahedron]", "F1": "3 V (2 at 2.08 and 1 at 2.10 Å)", "F2": "1 V at 2.01 Å and 1 In at 2.19 Å (V–F–In 133°)", "F3": "2 V at 2.08 and 2.10 Å (93° apart) and 2 In at 2.59 Å"}, "shortest_distances_of_other_pairs_Å": {"V–V": 3.03, "In–In": 3.4, "In–V": 3.69}, "lowest_mixture_of_other_formulas": [{"formula": "InVF4", "space_group": "C2/c", "share_of_atoms": 0.6, "formation_energy_eV_per_atom": -2.756, "structure_is_from": "Alexandria"}, {"formula": "VF2", "space_group": "P4_2/mnm", "share_of_atoms": 0.3, "formation_energy_eV_per_atom": -2.994, "structure_is_from": "the Materials Project"}, {"formula": "In", "share_of_atoms": 0.1}], "energy_above_that_mixture_meV_per_atom": 100}, "notes_on_the_results": {"notes": ["The crystal's relaxation moved far from the starting structure.", "Through its 3 F, In shares corners with 2 In (In–F–In 106°) and 5 V. Through its 6 F, V shares edges with 3 V, and corners with 5 In and 2 V (V–F–V 173°).", "The strongest bonds, judged by their lengths, form layers, and the shortest contact between those is In–In at 3.40 Å.", "Another structure of this formula, one from Alexandria in space group Pm-3m, lies 40 meV per atom below the crystal. That structure has a formation energy of −2.492 eV per atom and 14.5 Å³ per atom, and is listed with 5 atoms in its primitive cell. On its own mesh of k-points, that structure's gap is 1.5 eV in r²SCAN+U+rVV10 (a full calculation may find another magnetic order, and a gap that differs by about 1 eV).", "Occupations of the d shells' natural orbitals, out of 1 for each spin, with U = 1 eV on V: V, majority 0.99 × 3, 0.12, 0.11 and minority 0.11, 0.09, 0.04 × 3.", "The band gap is indirect, from a point near k = (0.02, 0.49, −0.49) to a point near k = (0, 0.6, 0). The least direct gap lies at a point near k = (0, 0.59, 0). Here k is in the reciprocal axes of the conventional cell."]}, "run_times": {"relaxation_and_ground_state": ["The learned potential PET-OMat, first guess at the structure, which DFT may not use (10 atoms): 7 s on 4 vCPUs (AMD EPYC).", "r²SCAN+U+rVV10 single point, 14 runs: from 6 s (10 atoms, 36 k-points, light settings) to 16 s (20 atoms, 24 k-points, spin-polarised, light settings) on 4 vCPUs (AMD EPYC), summing to 2.4 min.", "r²SCAN+U+rVV10 single point, 21 runs (spin-polarised): from 5 s (10 atoms, 120 k-points, light settings) to 12 s (20 atoms, 64 k-points, light settings) on 16 vCPUs (AMD EPYC), summing to 2.6 min.", "r²SCAN+U+rVV10 relaxation, 8 runs (10 atoms, spin-polarised): from 8 s (60 k-points, 2 steps) to 27 s (120 k-points, 11 steps) on 16 vCPUs (AMD EPYC), summing to 2.1 min.", "r²SCAN+U+rVV10 single point with band energies, 3 runs (10 atoms, 240 k-points, spin-polarised): from 15 s (bands at 15 k-points) to 23 s (bands at 111 k-points) on 16 vCPUs (AMD EPYC), summing to 54 s.", "Together these used 99 vCPU-minutes."]}}